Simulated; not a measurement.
{"formula": "BaSrPtSi", "space_group": "R3m", "property": "Bader charges", "method": {"name": "r²SCAN+rVV10, with Bader's analysis of the density", "program": "our DFT code", "known_error": "In our tests on over 100 crystals, our DFT code's and VASP's mean charges of an element differed by 0.01 e in the median, and by about 0.3 e at most, in perchlorates, where our DFT code's match a calculation with all the electrons."}, "notes": ["A Bader charge is not an oxidation state: in a salt it's usually smaller, and in an alloy it also counts how the atoms share the space.", "Our own script averages the atoms' charges, and gives any maximum of the density on a bond between two like atoms of a non-metal or metalloid to those atoms.", "Electrons between the atoms, as in an electride, count as an atom's unless the density has a maximum there.", "The values leave out spin–orbit coupling."], "values": {"mean_charges_e": {"Ba": 0.95, "Sr": 0.9, "Pt": -1.69, "Si": -0.16}, "mean_basin_volumes_Å3": {"Ba": 41.1, "Sr": 40.5, "Pt": 31.1, "Si": 23.5}}, "structure": {"cell": {"a": 4.284, "c": 25.7}, "sites": [["Ba", "3a", 0, 0, 0], ["Sr", "3a", 0, 0, 0.1663], ["Pt", "3a", 0, 0, 0.4201], ["Si", "3a", 0, 0, 0.7536]], "relaxed_in": "r²SCAN+rVV10", "starting_structure": "a calculated one from the Alexandria database"}, "ground_state": {"method": "r²SCAN+rVV10", "program": "our DFT code", "energy_above_hull_meV_per_atom": 88, "magnetic_order": "none"}, "run_times": {"this_property": ["Our DFT code, r²SCAN+rVV10 single point with Bader charges (4 atoms, 2,000 k-points): 31 s on 4 vCPUs (AMD EPYC)."]}}